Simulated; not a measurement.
{"material": "amorphous SiO₂/largely crystalline HfO₂ with an oxide layer of 75% Sc and 25% C", "family": "dipole layers between amorphous silica and largely crystalline hafnia", "design": {"dopant": "Sc", "codopant": "C", "share": 25}, "added_cations_1e14_per_cm2": {"C": 1.81, "Sc": 5.44}, "method": "Learned potentials made this structure. NEP89 quenched the two films, and PET-MAD relaxed them, and then, with every mass set to 25 u, melted the middle of the stack at 5000 K, held it at 3200 K for 4.5 ps, cooled it to 1400 K in 9 ps and then to 100 K, and relaxed it. r²SCAN at 500 eV (PAW, Γ point, dipole correction) then relaxed it for up to 12 steps, towards 0.12 eV/Å. Atoms tagged 0 stayed where the potentials put them, and those tagged 2 moved as one body. The undoped stacks' and crystalline oxides' values were calculated beforehand in the DFT code, with the same PAW files. A threshold shift is the vacuum step of a blank, which is the same stack with a layer of HfO₂, less this stack's. In trials with C alone, no chain of bonds joined the silica to the hafnia in 12 of 16 cells. The shift of such a cell is that of two separate faces with the oxide between them, and not of a bonded gate stack. About half of the carbon was free CO₂.", "check_against_measurements": "This method missed its check: for six elements, differences between mean shifts were 0.32 V off, where 0.25 was allowed and predicting no change gives 0.44. That supports a large change's direction, and not its size. The other quantities are unchecked. No measured shift was compared for C. Measured with Sc alone, in other stacks: −0.05 V for a whole film of its oxide, with fixed charge taken out (Adachi et al., ECS Transactions 11(4), 157, 2007).", "limits": "There is no silicon channel, gate metal or fixed charge, and the layer was put at the interface by hand. The potentials have no explicit long-range electrostatics. PET-MAD's energies favour large dipoles more than r²SCAN's do, so it probably exaggerates differences between layers. The slab's free faces can set its gap. The melt's height is fixed by an assumed volume for each oxide, which the added thickness mostly repeats.", "note": "This is one small glass. Its step scatters from glass to glass by 0.6 to 1.2 V, depending on the layer, so only the mean of many is a prediction. A state's shares are as the DFT code divides it among the atoms, and another division would give other shares.", "zero_of_the_shifts": "The blank only adds HfO₂ to HfO₂, which should shift nothing, yet its vacuum step lies 0.26 ± 0.05 V from that of the stack with no layer, for an unknown cause. So the zero of these shifts is unsure by about that much, and those from the blank were mostly more negative than the measured ones. This layer's mean shift is negative from the blank and positive from the stack with no layer, so the calculation doesn't show which way it moves a threshold.", "threshold_shift_of_all_cells_V": {"mean": -0.112, "standard_error": 0.085, "cells": 128, "mean_from_the_stack_with_no_layer": 0.152}, "r2SCAN": {"vacuum_step_hafnia_less_silica_eV": -2.254, "slab_gap_eV": 3.766, "highest_filled_state_shares": {"Si": 0.02, "O": 0.95, "Hf": 0.01, "Sc": 0.02, "C": 0.0}, "lowest_empty_state_shares": {"Si": 0.0, "O": 0.39, "Hf": 0.6, "Sc": 0.01, "C": 0.0}, "threshold_shift_V": 1.292, "largest_force_left_eV_per_angstrom": 0.063, "dopants": {"C": {"effective_coordination_number": 2.97, "oxygen_bond_angstrom": 1.28, "share_of_its_oxygens_on_Si": 0.0, "share_of_its_oxygens_on_Hf": 1.0}, "Sc": {"effective_coordination_number": 4.32, "oxygen_bond_angstrom": 2.034, "share_of_its_oxygens_on_Si": 0.35, "share_of_its_oxygens_on_Hf": 0.73}}, "Si_O_Si_bridges": 41, "oxygens_on_one_Si": 14, "O_O_bonds": 0}, "structure_from_the_learned_potentials": {"cell_angstrom": [10.5, 10.5, 29.0], "elements": "Si O Si O O Si Si O Si O O O O Si O Si O O O O Si O Si O O Si Si Si O O O O Si O O Si O O O Si O O O Si O Si O O O O O O O Si Si O O O O O O O Si Si Si O Si O O Si O O Hf Hf Hf Hf Hf O O O Hf Hf O Hf Hf O O O O O O Hf O O O O O O Hf Hf O Hf O O O O O O Hf O O O Hf O Hf O Hf Hf O O O O O Hf O Hf O O O O O Hf Hf O Hf Hf O O O O O O O O O O Sc O C O O O Sc O O C O Sc Sc O O Sc Sc O O", "tags": "111100101001000000000101111000010101001010100010101100110001111111110011222122222111221121121212111112121112121222121121221212121221122121112122111111111111111111111", "positions_angstrom": [[7.03, 4.762, 9.047], [4.088, 4.112, 11.787], [0.75, 0.596, 12.894], [6.619, 5.678, 15.25], [0.617, 8.298, 5.697], [5.634, 7.336, 8.377], [3.519, 4.329, 13.302], [6.863, 6.361, 8.827], [5.837, 9.962, 16.19], [8.092, 10.269, 7.773], [0.619, 5.64, 5.832], [4.848, 7.808, 9.706], [3.835, 1.949, 5.206], [0.667, 4.243, 6.663], [4.625, 6.351, 7.551], [8.202, 0.136, 6.178], [4.425, 3.103, 7.448], [7.179, 9.641, 5.367], [0.771, 4.534, 8.261], [8.822, 2.155, 8.407], [4.677, 1.736, 8.286], [5.634, 4.224, 9.691], [8.435, 2.931, 7.04], [2.881, 8.684, 14.464], [4.024, 5.679, 14.039], [3.331, 7.8, 10.297], [4.202, 3.633, 10.252], [1.352, 7.004, 6.293], [7.817, 1.752, 6.056], [5.42, 7.312, 5.205], [9.778, 3.491, 6.34], [10.362, 8.319, 9.803], [3.579, 0.453, 5.849], [8.273, 4.5, 10.092], [2.006, 3.444, 6.23], [2.341, 8.702, 12.96], [9.753, 10.49, 5.698], [1.272, 7.04, 7.926], [2.514, 6.42, 10.065], [5.799, 8.831, 5.771], [2.086, 10.294, 12.574], [2.869, 7.014, 5.744], [0.918, 7.972, 12.763], [7.788, 0.97, 8.821], [6.238, 1.427, 8.61], [0.658, 9.84, 6.194], [0.42, 5.092, 10.612], [2.009, 0.063, 5.64], [2.814, 4.057, 9.552], [0.725, 9.852, 7.803], [7.975, 0.494, 10.363], [10.03, 0.035, 11.925], [3.978, 0.544, 7.427], [3.627, 3.347, 6.052], [0.538, 3.519, 13.178], [7.969, 9.328, 12.521], [5.976, 8.555, 7.364], [4.214, 4.76, 5.453], [7.401, 4.099, 7.563], [1.841, 4.43, 13.273], [7.944, 1.52, 12.836], [4.184, 2.046, 9.819], [9.387, 5.115, 11.115], [1.629, 5.139, 9.533], [8.396, 0.291, 11.906], [6.765, 2.88, 18.301], [1.04, 8.541, 8.771], [9.63, 4.077, 12.441], [4.566, 9.791, 5.289], [4.319, 6.324, 5.949], [5.643, 8.372, 15.719], [2.468, 8.898, 9.458], [6.813, 4.391, 22.263], [9.4, 2.638, 23.362], [4.15, 9.64, 23.354], [2.062, 4.556, 17.437], [9.402, 9.637, 23.359], [8.253, 0.891, 23.787], [5.404, 6.139, 21.779], [2.682, 6.14, 21.974], [1.566, 4.391, 22.266], [5.278, 6.081, 19.574], [7.07, 4.711, 13.281], [10.355, 2.299, 19.536], [9.399, 6.136, 23.361], [5.444, 4.393, 23.738], [8.866, 7.719, 15.19], [10.465, 8.602, 17.785], [0.194, 7.893, 23.728], [1.537, 2.894, 18.647], [7.524, 3.155, 15.691], [1.566, 7.891, 22.258], [6.586, 0.872, 20.042], [8.252, 4.391, 23.79], [1.216, 0.716, 20.063], [0.193, 4.386, 23.735], [0.68, 5.5, 16.537], [4.094, 2.202, 17.942], [8.198, 3.132, 13.919], [2.705, 0.935, 18.676], [6.343, 10.14, 17.764], [6.815, 7.886, 22.259], [1.688, 0.325, 16.961], [2.679, 2.643, 21.978], [7.134, 10.326, 15.286], [0.953, 2.142, 12.46], [4.249, 4.377, 19.736], [0.155, 2.633, 21.78], [5.186, 2.639, 19.603], [7.934, 6.137, 21.968], [6.175, 7.946, 20.04], [5.4, 2.649, 21.778], [6.816, 0.891, 22.26], [2.679, 9.641, 21.966], [10.234, 9.257, 19.608], [5.442, 0.892, 23.727], [0.431, 1.652, 16.071], [5.292, 9.762, 19.618], [8.253, 7.883, 23.787], [9.592, 1.991, 17.547], [7.929, 2.642, 21.973], [3.003, 7.894, 23.785], [6.963, 4.895, 20.085], [4.15, 2.642, 23.364], [4.072, 0.952, 20.17], [1.564, 0.89, 22.26], [6.576, 6.865, 13.391], [3.003, 0.889, 23.785], [10.186, 3.135, 14.561], [0.152, 9.642, 21.774], [5.444, 7.891, 23.731], [8.797, 5.821, 19.869], [4.537, 6.359, 15.873], [3.002, 4.394, 23.795], [4.151, 6.141, 23.364], [7.402, 8.539, 14.343], [5.402, 9.636, 21.771], [9.177, 0.515, 19.533], [3.697, 9.672, 18.356], [8.598, 5.845, 17.863], [0.159, 6.136, 21.781], [9.809, 4.16, 19.841], [0.193, 0.886, 23.734], [7.926, 9.638, 21.977], [9.077, 7.791, 20.092], [3.115, 7.278, 16.781], [3.908, 2.425, 15.878], [1.738, 6.003, 19.057], [2.272, 7.039, 19.534], [1.508, 7.971, 20.077], [4.036, 3.017, 14.082], [3.435, 8.16, 11.866], [7.719, 1.121, 18.255], [3.52, 7.234, 19.607], [1.938, 2.892, 16.062], [6.75, 5.747, 13.957], [0.275, 0.508, 14.445], [2.936, 9.206, 16.33], [9.913, 7.008, 16.736], [8.933, 6.508, 11.699], [4.477, 0.292, 15.903], [7.18, 4.546, 17.127], [9.858, 8.208, 11.669], [3.831, 4.538, 16.525], [5.732, 5.934, 17.64]]}, "structure_after_r2SCAN": {"cell_angstrom": [10.5, 10.5, 29.0], "elements": "Si O Si O O Si Si O Si O O O O Si O Si O O O O Si O Si O O Si Si Si O O O O Si O O Si O O O Si O O O Si O Si O O O O O O O Si Si O O O O O O O Si Si Si O Si O O Si O O Hf Hf Hf Hf Hf O O O Hf Hf O Hf Hf O O O O O O Hf O O O O O O Hf Hf O Hf O O O O O O Hf O O O Hf O Hf O Hf Hf O O O O O Hf O Hf O O O O O Hf Hf O Hf Hf O O O O O O O O O O Sc O C O O O Sc O O C O Sc Sc O O Sc Sc O O", "tags": "111100101001000000000101111000010101001010100010101100110001111111110011222122222111221121121212111112121112121222121121221212121221122121112122111111111111111111111", "positions_angstrom": [[7.02, 4.759, 9.033], [4.054, 4.058, 11.747], [0.705, 0.481, 12.79], [6.515, 5.501, 15.14], [0.617, 8.298, 5.697], [5.634, 7.336, 8.377], [3.446, 4.204, 13.238], [6.863, 6.361, 8.827], [5.698, 9.739, 16.075], [8.092, 10.269, 7.773], [0.619, 5.64, 5.832], [4.835, 7.813, 9.692], [3.835, 1.949, 5.206], [0.667, 4.243, 6.663], [4.625, 6.351, 7.551], [8.202, 0.136, 6.178], [4.425, 3.103, 7.448], [7.179, 9.641, 5.367], [0.771, 4.534, 8.261], [8.822, 2.155, 8.407], [4.677, 1.736, 8.286], [5.632, 4.212, 9.683], [8.435, 2.931, 7.04], [2.79, 8.56, 14.41], [3.944, 5.55, 13.97], [3.319, 7.77, 10.276], [4.197, 3.611, 10.213], [1.352, 7.004, 6.293], [7.817, 1.752, 6.056], [5.42, 7.312, 5.205], [9.778, 3.491, 6.34], [10.305, 8.272, 9.743], [3.579, 0.453, 5.849], [8.27, 4.466, 10.056], [2.006, 3.444, 6.23], [2.306, 8.616, 12.893], [9.753, 10.49, 5.698], [1.272, 7.04, 7.926], [2.508, 6.391, 10.056], [5.799, 8.831, 5.771], [2.064, 10.21, 12.504], [2.869, 7.014, 5.744], [0.892, 7.89, 12.664], [7.788, 0.97, 8.821], [6.238, 1.427, 8.61], [0.658, 9.84, 6.194], [0.416, 5.065, 10.618], [2.009, 0.063, 5.64], [2.815, 4.039, 9.512], [0.725, 9.852, 7.803], [7.933, 0.434, 10.338], [9.99, -0.081, 11.83], [3.978, 0.544, 7.427], [3.627, 3.347, 6.052], [0.474, 3.396, 13.123], [7.937, 9.198, 12.455], [5.976, 8.555, 7.364], [4.214, 4.76, 5.453], [7.401, 4.099, 7.563], [1.773, 4.304, 13.237], [7.898, 1.367, 12.811], [4.175, 2.022, 9.815], [9.373, 5.056, 11.09], [1.625, 5.113, 9.532], [8.357, 0.166, 11.858], [6.621, 2.626, 18.141], [1.017, 8.527, 8.756], [9.583, 3.974, 12.383], [4.566, 9.791, 5.289], [4.319, 6.324, 5.949], [5.537, 8.161, 15.601], [2.426, 8.877, 9.489], [6.639, 4.13, 22.122], [9.227, 2.377, 23.221], [3.976, 9.379, 23.213], [1.948, 4.315, 17.297], [9.229, 9.376, 23.218], [8.08, 0.63, 23.646], [5.23, 5.878, 21.638], [2.508, 5.879, 21.833], [1.393, 4.13, 22.125], [5.129, 5.828, 19.449], [6.96, 4.557, 13.156], [10.197, 2.053, 19.394], [9.226, 5.876, 23.22], [5.27, 4.132, 23.597], [8.761, 7.541, 15.088], [10.39, 8.365, 17.64], [0.02, 7.632, 23.587], [1.377, 2.664, 18.531], [7.449, 2.984, 15.563], [1.393, 7.63, 22.117], [6.437, 0.629, 19.905], [8.078, 4.13, 23.649], [1.05, 0.467, 19.935], [0.019, 4.125, 23.594], [0.564, 5.252, 16.394], [3.927, 2.0, 17.836], [8.13, 3.016, 13.802], [2.557, 0.722, 18.57], [6.186, 9.873, 17.659], [6.642, 7.625, 22.118], [1.531, 0.128, 16.866], [2.506, 2.382, 21.837], [7.024, 10.133, 15.222], [0.894, 2.034, 12.384], [4.102, 4.13, 19.618], [-0.019, 2.372, 21.639], [5.06, 2.4, 19.457], [7.76, 5.876, 21.827], [6.024, 7.688, 19.921], [5.227, 2.388, 21.637], [6.643, 0.63, 22.119], [2.506, 9.38, 21.825], [10.107, 9.015, 19.458], [5.269, 0.631, 23.586], [0.302, 1.46, 15.956], [5.136, 9.516, 19.488], [8.08, 7.622, 23.646], [9.434, 1.771, 17.416], [7.755, 2.381, 21.832], [2.829, 7.633, 23.644], [6.809, 4.634, 19.945], [3.976, 2.381, 23.223], [3.928, 0.718, 20.048], [1.39, 0.629, 22.119], [6.476, 6.71, 13.291], [2.829, 0.628, 23.644], [10.108, 2.98, 14.486], [-0.022, 9.381, 21.633], [5.27, 7.63, 23.59], [8.652, 5.577, 19.743], [4.44, 6.178, 15.797], [2.829, 4.133, 23.654], [3.978, 5.88, 23.223], [7.312, 8.368, 14.232], [5.229, 9.375, 21.63], [9.027, 0.253, 19.37], [3.533, 9.443, 18.253], [8.494, 5.606, 17.739], [-0.015, 5.875, 21.64], [9.644, 3.907, 19.732], [0.02, 0.625, 23.593], [7.752, 9.377, 21.836], [8.96, 7.545, 19.938], [2.996, 7.065, 16.7], [3.818, 2.22, 15.76], [1.579, 5.75, 18.918], [2.119, 6.781, 19.396], [1.359, 7.715, 19.942], [3.954, 2.87, 13.987], [3.443, 8.092, 11.852], [7.576, 0.867, 18.094], [3.368, 6.968, 19.482], [1.842, 2.659, 15.944], [6.644, 5.585, 13.846], [0.198, 0.343, 14.328], [2.749, 8.994, 16.28], [9.815, 6.77, 16.608], [8.895, 6.42, 11.721], [4.349, 0.087, 15.822], [7.069, 4.323, 17.001], [9.819, 8.118, 11.597], [3.722, 4.329, 16.415], [5.624, 5.708, 17.534]]}, "run_times": ["melt and quench of 2 cells with the learned potential PET-MAD, 64 runs (165 atoms): 2,082 to 5,912 s each on 4 vCPUs (AMD EPYC, Intel Xeon).", "r²SCAN relaxation, 128 runs (165 atoms): 123 to 1,053 s each on 16 vCPUs (AMD EPYC, Intel Xeon).", "HSE06 single point, 4 runs (165 atoms): 531 to 640 s each on 16 vCPUs (AMD EPYC, Intel Xeon)."]}